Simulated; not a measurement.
{"series": "on hydroxylated monoclinic HfO₂(-111), with 2.3 terminal OH and 2.3 bridging OH per nm²: Hf(OMe)₄ monomer loses one OMe after another, the first as it arrives from the gas", "what_changes": "the number of ligands already lost", "about": "These values are gathered from the members' own records, and the series may have further members that aren't given here. A pair of members is compared in the methods that have both. The methods disagree on it if two put it in opposite orders, each by more than any stated margin, and it's otherwise too close to tell if one is within that margin. Signs are counted likewise. A percentage is null where the mean size is within the margin. Agreement between methods doesn't show that they're right.", "quantities": [{"quantity": "the barrier from the lowest earlier minimum on the surface to the saddle, in eV", "methods_and_checks": ["Plane-wave PAW DFT on slabs in the DFT code, with no zero-point terms. A learned potential proposed the structures, r²SCAN+rVV10 converged them, and any other method is a single point on those. This sort of step missed our check against measurements. Against 4 measured apparent activation energies, of silanes with silica's OH and of water with Al–CH₃, with zero-point terms added, r²SCAN+rVV10 was off by 0.27 eV on average (31% of their mean size), and too low in 2. On the same structures the error was 0.26 eV (30%) in HSE06-D3(BJ), 0.28 eV (33%) in rev-vdW-DF2, 0.48 eV (56%) in RPBE. Of 5 differences over 0.3 eV between those cases, r²SCAN+rVV10 had the right sign in 3, and was off by 0.45 eV (55%) on average. One reference was measured in supercritical CO₂, and one is our slope through two measured rates. No barrier of a metal precursor, or on a nitride, was checked. As a rough test of energies, one molecule's ligand exchanges in r²SCAN+rVV10 released this share of a whole cycle's measured heat, which includes the film's condensation: 72% for Al₂O₃. RPBE has no dispersion term, so can put a state that dispersion binds, as it does a large adsorbed molecule, far too high. The methods' agreement is therefore also counted without it."], "members": [{"member": "0", "r²SCAN+rVV10": 0.72, "HSE06-D3(BJ)": 0.7, "rev-vdW-DF2": 0.64, "RPBE": 0.4, "ωB97M-V": 0.82}, {"member": "1", "note": "Its own record lists a doubt. Its largest rise ends at a product far above its lowest.", "r²SCAN+rVV10": 1.83, "HSE06-D3(BJ)": 1.92, "rev-vdW-DF2": 1.76, "RPBE": 2.07, "ωB97M-V": 2.03}], "agreement": {"margin": 0.03, "all methods but RPBE": {"on_each_member's_sign": {"agree": 2, "disagree": 0}, "on_each_pair's_order": {"agree": 1, "disagree": 0}}, "all methods": {"on_each_member's_sign": {"agree": 2, "disagree": 0}, "on_each_pair's_order": {"agree": 1, "disagree": 0}}, "HSE06-D3(BJ) against r²SCAN+rVV10": {"on_each_member's_sign": {"agree": 2, "disagree": 0}, "on_each_pair's_order": {"agree": 1, "disagree": 0}, "mean_difference": 0.035, "mean_absolute_difference_as_percent_of_the_mean_size": 4.3, "mean_absolute_difference_in_changes_between_members_as_percent_of_their_mean_size": 9.9}, "rev-vdW-DF2 against r²SCAN+rVV10": {"on_each_member's_sign": {"agree": 2, "disagree": 0}, "on_each_pair's_order": {"agree": 1, "disagree": 0}, "mean_difference": -0.075, "mean_absolute_difference_as_percent_of_the_mean_size": 5.9, "mean_absolute_difference_in_changes_between_members_as_percent_of_their_mean_size": 0.9}, "ωB97M-V against r²SCAN+rVV10": {"on_each_member's_sign": {"agree": 2, "disagree": 0}, "on_each_pair's_order": {"agree": 1, "disagree": 0}, "mean_difference": 0.15, "mean_absolute_difference_as_percent_of_the_mean_size": 11.8, "mean_absolute_difference_in_changes_between_members_as_percent_of_their_mean_size": 9.0}, "RPBE against r²SCAN+rVV10": {"on_each_member's_sign": {"agree": 2, "disagree": 0}, "on_each_pair's_order": {"agree": 1, "disagree": 0}, "mean_difference": -0.04, "mean_absolute_difference_as_percent_of_the_mean_size": 22.0, "mean_absolute_difference_in_changes_between_members_as_percent_of_their_mean_size": 50.5}}}, {"quantity": "the largest rise on the whole way from the reactants to the products, any desorption included, in eV", "methods_and_checks": ["Plane-wave PAW DFT on slabs in the DFT code, with no zero-point terms. A learned potential proposed the structures, r²SCAN+rVV10 converged them, and any other method is a single point on those. This sort of step missed our check against measurements. Against 4 measured apparent activation energies, of silanes with silica's OH and of water with Al–CH₃, with zero-point terms added, r²SCAN+rVV10 was off by 0.27 eV on average (31% of their mean size), and too low in 2. On the same structures the error was 0.26 eV (30%) in HSE06-D3(BJ), 0.28 eV (33%) in rev-vdW-DF2, 0.48 eV (56%) in RPBE. Of 5 differences over 0.3 eV between those cases, r²SCAN+rVV10 had the right sign in 3, and was off by 0.45 eV (55%) on average. One reference was measured in supercritical CO₂, and one is our slope through two measured rates. No barrier of a metal precursor, or on a nitride, was checked. As a rough test of energies, one molecule's ligand exchanges in r²SCAN+rVV10 released this share of a whole cycle's measured heat, which includes the film's condensation: 72% for Al₂O₃. RPBE has no dispersion term, so can put a state that dispersion binds, as it does a large adsorbed molecule, far too high. The methods' agreement is therefore also counted without it."], "members": [{"member": "0", "r²SCAN+rVV10": 1.16, "HSE06-D3(BJ)": 1.05, "rev-vdW-DF2": 0.97, "RPBE": 0.4, "ωB97M-V": 1.17}, {"member": "1", "note": "Its own record lists a doubt. Its largest rise ends at a product far above its lowest.", "r²SCAN+rVV10": 3.51, "HSE06-D3(BJ)": 3.51, "rev-vdW-DF2": 3.27, "RPBE": 2.78, "ωB97M-V": 3.71}], "agreement": {"margin": 0.03, "all methods but RPBE": {"on_each_member's_sign": {"agree": 2, "disagree": 0}, "on_each_pair's_order": {"agree": 1, "disagree": 0}}, "all methods": {"on_each_member's_sign": {"agree": 2, "disagree": 0}, "on_each_pair's_order": {"agree": 1, "disagree": 0}}, "HSE06-D3(BJ) against r²SCAN+rVV10": {"on_each_member's_sign": {"agree": 2, "disagree": 0}, "on_each_pair's_order": {"agree": 1, "disagree": 0}, "mean_difference": -0.055, "mean_absolute_difference_as_percent_of_the_mean_size": 2.4, "mean_absolute_difference_in_changes_between_members_as_percent_of_their_mean_size": 4.7}, "rev-vdW-DF2 against r²SCAN+rVV10": {"on_each_member's_sign": {"agree": 2, "disagree": 0}, "on_each_pair's_order": {"agree": 1, "disagree": 0}, "mean_difference": -0.215, "mean_absolute_difference_as_percent_of_the_mean_size": 9.2, "mean_absolute_difference_in_changes_between_members_as_percent_of_their_mean_size": 2.1}, "ωB97M-V against r²SCAN+rVV10": {"on_each_member's_sign": {"agree": 2, "disagree": 0}, "on_each_pair's_order": {"agree": 1, "disagree": 0}, "mean_difference": 0.105, "mean_absolute_difference_as_percent_of_the_mean_size": 4.5, "mean_absolute_difference_in_changes_between_members_as_percent_of_their_mean_size": 8.1}, "RPBE against r²SCAN+rVV10": {"on_each_member's_sign": {"agree": 2, "disagree": 0}, "on_each_pair's_order": {"agree": 1, "disagree": 0}, "mean_difference": -0.745, "mean_absolute_difference_as_percent_of_the_mean_size": 31.9, "mean_absolute_difference_in_changes_between_members_as_percent_of_their_mean_size": 1.3}}}, {"quantity": "the reaction energy, in eV", "methods_and_checks": ["Plane-wave PAW DFT on slabs in the DFT code, with no zero-point terms. A learned potential proposed the structures, r²SCAN+rVV10 converged them, and any other method is a single point on those. This sort of step missed our check against measurements. Against 4 measured apparent activation energies, of silanes with silica's OH and of water with Al–CH₃, with zero-point terms added, r²SCAN+rVV10 was off by 0.27 eV on average (31% of their mean size), and too low in 2. On the same structures the error was 0.26 eV (30%) in HSE06-D3(BJ), 0.28 eV (33%) in rev-vdW-DF2, 0.48 eV (56%) in RPBE. Of 5 differences over 0.3 eV between those cases, r²SCAN+rVV10 had the right sign in 3, and was off by 0.45 eV (55%) on average. One reference was measured in supercritical CO₂, and one is our slope through two measured rates. No barrier of a metal precursor, or on a nitride, was checked. As a rough test of energies, one molecule's ligand exchanges in r²SCAN+rVV10 released this share of a whole cycle's measured heat, which includes the film's condensation: 72% for Al₂O₃. RPBE has no dispersion term, so can put a state that dispersion binds, as it does a large adsorbed molecule, far too high. The methods' agreement is therefore also counted without it."], "members": [{"member": "0", "r²SCAN+rVV10": -3.05, "HSE06-D3(BJ)": -3.1, "rev-vdW-DF2": -2.55, "RPBE": -1.06, "ωB97M-V": -3.11}, {"member": "1", "note": "Its own record lists a doubt. Its largest rise ends at a product far above its lowest.", "r²SCAN+rVV10": 2.26, "HSE06-D3(BJ)": 2.25, "rev-vdW-DF2": 2.0, "RPBE": 1.26, "ωB97M-V": 2.26}], "agreement": {"margin": 0.03, "all methods but RPBE": {"on_each_member's_sign": {"agree": 2, "disagree": 0}, "on_each_pair's_order": {"agree": 1, "disagree": 0}}, "all methods": {"on_each_member's_sign": {"agree": 2, "disagree": 0}, "on_each_pair's_order": {"agree": 1, "disagree": 0}}, "HSE06-D3(BJ) against r²SCAN+rVV10": {"on_each_member's_sign": {"agree": 2, "disagree": 0}, "on_each_pair's_order": {"agree": 1, "disagree": 0}, "mean_difference": -0.03, "mean_absolute_difference_as_percent_of_the_mean_size": 1.1, "mean_absolute_difference_in_changes_between_members_as_percent_of_their_mean_size": 0.8}, "rev-vdW-DF2 against r²SCAN+rVV10": {"on_each_member's_sign": {"agree": 2, "disagree": 0}, "on_each_pair's_order": {"agree": 1, "disagree": 0}, "mean_difference": 0.12, "mean_absolute_difference_as_percent_of_the_mean_size": 14.3, "mean_absolute_difference_in_changes_between_members_as_percent_of_their_mean_size": 14.3}, "ωB97M-V against r²SCAN+rVV10": {"on_each_member's_sign": {"agree": 2, "disagree": 0}, "on_each_pair's_order": {"agree": 1, "disagree": 0}, "mean_difference": -0.03, "mean_absolute_difference_as_percent_of_the_mean_size": 1.1, "mean_absolute_difference_in_changes_between_members_as_percent_of_their_mean_size": 1.1}, "RPBE against r²SCAN+rVV10": {"on_each_member's_sign": {"agree": 2, "disagree": 0}, "on_each_pair's_order": {"agree": 1, "disagree": 0}, "mean_difference": 0.495, "mean_absolute_difference_as_percent_of_the_mean_size": 56.3, "mean_absolute_difference_in_changes_between_members_as_percent_of_their_mean_size": 56.3}}}]}